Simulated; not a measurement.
{"formula": "LaNb2Ga4", "space_group": "I4/mmm", "property": "plasma frequency and Fermi velocity", "method": {"name": "r²SCAN", "program": "The DFT code and BoltzTraP2 26.3.1", "known_error": "In our tests on 28 metals, its plasma frequencies missed the measured ones by 13% in the median and were mostly too high, most of all in the magnets Fe and FeSn, at 1.7 and 2.6 times the measured."}, "notes": ["BoltzTraP2 interpolated the bands from 405 irreducible k-points. The sums over the Fermi surface are at 300 K, without spin–orbit coupling. The plasma frequency is Drude's, unscreened. All electrons are taken to have one mean free path λ, which isn't calculated. Correlations that make electrons heavier are left out."], "values": {"plasma_frequency_eV": 3.12, "rms_fermi_velocity_1e5_m_per_s": 3.55, "resistivity_times_mean_free_path_1e-16_ohm_m2": 19.7, "lowest_plasma_frequency_eV": 2.67, "highest_plasma_frequency_eV": 3.85, "resistivity_times_mean_free_path_along_best_axis_1e-16_ohm_m2": 14.4, "resistivity_times_mean_free_path_along_worst_axis_1e-16_ohm_m2": 24.2}, "structure": {"cell": {"a": 6.877, "c": 5.603}, "sites": [["La", "2a", 0, 0, 0], ["Nb", "4d", 0, 0.5, 0.25], ["Ga", "8h", 0.3078, 0.3078, 0]], "relaxed_in": "r²SCAN", "starting_structure": "a calculated one from the Alexandria database"}, "ground_state": {"method": "r²SCAN", "program": "dft", "energy_above_hull_meV_per_atom": 115, "magnetic_order": "none"}, "notes_on_the_results": {"notes": ["The plasma frequency is 2.67 eV in the ab plane and 3.85 along c, with a root mean square of 3.12. On their own k-mesh, these sums have 0.56 states per eV and atom at the Fermi level.", "The resistivity times λ is 24.2 × 10⁻¹⁶ Ω m² in the ab plane and 14.4 along c, with a harmonic mean of 19.7."]}, "run_times": {"this_property": ["r²SCAN single point with band energies, 2 runs (7 atoms, 7×7×7 k-mesh): 12 s (bands at 75 k-points) and 16 s (bands at 150 k-points) on 4 vCPUs (AMD EPYC).", "r²SCAN single point with band energies, 3 runs (7 atoms, 7×7×7 k-mesh): from 9 s (bands at 405 k-points) to 15 s (bands at 320 k-points) on 16 vCPUs (AMD EPYC), summing to 35 s.", "BoltzTraP2, band interpolation and Boltzmann transport, 3 runs (7 atoms, 5 bands): from 6 s (75 irreducible k-points) to 8 s (405 irreducible k-points) on 4 vCPUs (AMD EPYC), summing to 21 s.", "Together these used 13 vCPU-minutes."]}}